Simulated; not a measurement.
{"formula": "Rh3Zn2Si2", "space_group": "R-3m", "property": "electric field gradients and quadrupole couplings", "method": {"name": "r²SCAN", "program": "dft", "known_error": "In our tests on 74 crystals, 83 quadrupole couplings of various elements lay typically 10% from the measured ones, and within 25% four times in five, though small ones can be far off."}, "notes": ["The gradients are for atoms at rest. Vzz is the tensor's principal value of largest size. A coupling is the size of eQVzz/h, for the isotope's tabulated quadrupole moment Q (Stone, IAEA, INDC(NDS)-0833, 2021). A site's number counts its element's sites in the structure's order."], "caution": "Some of these results are doubtful; see the notes after them.", "structure": {"cell": {"a": 4.078, "c": 20.482}, "sites": [["Rh", "3a", 0, 0, 0], ["Rh", "6c", 0, 0, 0.261], ["Zn", "6c", 0, 0, 0.1341], ["Si", "6c", 0, 0, 0.3847]], "relaxed_in": "r²SCAN", "starting_structure": "a calculated one from the Alexandria database"}, "values": {"sites": {"Rh1": {"Vzz_1e21_V_per_m2": -1.25, "asymmetry": 0.0}, "Rh2": {"Vzz_1e21_V_per_m2": -0.54, "asymmetry": 0.0}, "Zn": {"Vzz_1e21_V_per_m2": -3.3, "asymmetry": 0.0, "Vzz_axis": "along c (towards a neighbouring Rh)", "isotope": "67Zn", "quadrupole_coupling_size_MHz": 9.73, "highest_NQR_line_MHz": 2.92}, "Si": {"Vzz_1e21_V_per_m2": 4.17, "asymmetry": 0.0}}}, "ground_state": {"method": "r²SCAN", "program": "dft", "energy_above_hull_meV_per_atom": 72, "magnetic_order": "none"}, "notes_on_the_results": {"notes": ["At Rh1, Rh2 and Si, a coarser mesh of k-points may change the gradient by up to a quarter, or by 0.04 × 10²¹ V/m² where it is small."]}, "run_times": {"this_property": ["r²SCAN single point with electric field gradients (7 atoms, 4,000 k-points): 12 s on 16 vCPUs (AMD EPYC).", "r²SCAN single point with electric field gradients (7 atoms, 2,048 k-points): 24 s on 4 vCPUs (AMD EPYC).", "Together these used 4.8 vCPU-minutes."]}}